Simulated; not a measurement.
{"formula": "La4GeSi", "space_group": "C2/c", "property": "electric field gradients and quadrupole couplings", "method": {"name": "r²SCAN", "program": "dft", "known_error": "In our tests on 74 crystals, none a known magnet or with a U, 83 quadrupole couplings lay typically 10% from the measured ones, but small ones can be far off, and in four salts with nearly degenerate d orbitals Fe's Mössbauer splittings were mostly 1.6 to 3 times too large."}, "notes": ["The gradients are for atoms at rest. Vzz is the tensor's principal value of largest size. A coupling is the size of eQVzz/h, for the isotope's tabulated quadrupole moment Q (Stone, IAEA, INDC(NDS)-0833, 2021). A site's number counts its element's sites in the structure's order.", "The gradients are those of the magnetic state, whose order, uneven filling of the orbitals or slight distortion can give a site a gradient or an asymmetry that the structure's symmetry forbids. Where it makes a site's atoms differ, the largest is given. An NQR line leaves out the hyperfine field of that order, which would split it."], "caution": "Some of these results are doubtful; see the notes after them.", "structure": {"cell": {"a": 9.264, "b": 13.637, "c": 6.673, "beta": 120.56}, "sites": [["La", "8f", 0.1271, 0.1841, 0.0909], ["La", "8f", 0.1835, 0.4264, 0.2786], ["Ge", "4e", 0, 0.9985, 0.25], ["Si", "4e", 0, 0.6276, 0.25]], "relaxed_in": "r²SCAN", "starting_structure": "a calculated one from the Alexandria database"}, "values": {"sites": {"La1": {"Vzz_1e21_V_per_m2": 6.78, "asymmetry": 0.7, "Vzz_axis": "towards a neighbouring Ge", "isotope": "139La", "quadrupole_coupling_size_MHz": 33.8, "highest_NQR_line_MHz": 6.87}, "La2": {"Vzz_1e21_V_per_m2": -16.3, "asymmetry": 0.32, "Vzz_axis": "towards a neighbouring Si", "isotope": "139La", "quadrupole_coupling_size_MHz": 81.2, "highest_NQR_line_MHz": 17.2}, "Ge": {"Vzz_1e21_V_per_m2": 13.2, "asymmetry": 0.08, "isotope": "73Ge", "quadrupole_coupling_size_MHz": 62.4, "highest_NQR_line_MHz": 10.4}, "Si": {"Vzz_1e21_V_per_m2": 2.38, "asymmetry": 0.56}}}, "ground_state": {"method": "r²SCAN", "program": "dft", "energy_above_hull_meV_per_atom": 75, "magnetic_order": "ferromagnetic", "kind_of_order_is_decided_in_this_method": false}, "notes_on_the_results": {"notes": ["At Ge and Si, a coarser mesh of k-points may change the gradient by up to a quarter, or by 0.04 × 10²¹ V/m² where it is small.", "The remaining notes are on the crystal's structure and ground state.", "The magnetic order is undecided, since the lowest states are too close to rank with confidence. DFT often gives a metal weak moments that the real one lacks, so this one's may not be real."]}, "run_times": {"this_property": ["r²SCAN single point with electric field gradients, 2 runs (12 atoms, spin-polarised): 63 s (240 k-points) and 2.5 min (504 k-points) on 16 vCPUs (AMD EPYC)."]}}